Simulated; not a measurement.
{"property": "binding of a point defect to a dislocation", "host": "AlAs", "host_structure": "zinc-blende", "dislocation": "perfect 60° dislocation", "burgers_vector": "1/2⟨110⟩, 4.02 Å long", "line": "⟨110⟩", "glide_plane": "{111}", "core": "As core", "form": "glide set, with a 5/7 ring and a single period (rings as seen along the line)", "defect": "Al in place of As", "series": ["Substitutes for As, and its vacancy, at the perfect 60° dislocation (As core) in AlAs, by defect", "Al in place of As at the dislocations of AlAs, by dislocation"], "definition": "The defect's energy in the perfect crystal less that at its best place found at the core, each over the same cell without it, so that a positive value means attraction. The defect is defined by the atoms added and removed, and may take any shape. The main value has the Fermi level at the middle of each method's own gap, and on each side the charge that HSE06 makes stable there, among those found. The cores' own bands keep their filling.", "cell": "A periodic cell of 576 atoms, 16.1 Å long along the line, has two straight dislocations of opposite sign. Each lies 20 Å from the nearest other, and the cell was strained to cancel its mean stress, except along the line. They were begun undissociated, and the cell is too small for widely split partials. The two cores are chemically unlike, and can carry opposite charges, which shifts each one's electrostatic potential. One dislocation takes the defect.", "method": "Plane-wave PAW DFT in our DFT code, at 0 K, with no vibrations or spin–orbit coupling. Every run has a cutoff of 330 eV (the middle of its fade, and below the program's default for many elements), with our DFT code's larger frozen core for As, and Gaussian smearing of 0.01 eV. r²SCAN relaxed the structures, at its own lattice. The values in HSE06 and a dielectric-dependent r²SCAN hybrid (12.1% exact exchange, which is 1/ε∞ in r²SCAN) are single points on those. Each supercell's energy follows our DFT code's search for lower electronic states, magnetic ones included. The reference is a perfect supercell of 576 atoms with the same length along the line. Forces are under 0.02 eV/Å, at the k-point (¼, ¼, ¼). Charged cells have Kumagai and Oba's correction, with r²SCAN's static permittivity (a mean of 10.3), and the two cells are aligned by the potential at the atoms farthest from the cores. A charge counts only where our own test finds its carriers bound to the defect, and not spread through the cell or along a core. A carrier that only a hybrid's own relaxation would trap is missed.", "search": "At the core the learned potential PET-MAD made 57 relaxations, from unlike sites and from random leaps. At each charge of the main search another learned potential relaxed 37 starts. DFT relaxed 25 structures: the lowest of those and some sites picked for their strain or bonding, and at other charges its own lowest and some with a bond opened. The perfect crystal was searched likewise, with 17 in DFT.", "known_errors": "This kind of calculation missed its small check against measurements. In Si, r²SCAN binds neutral O 44% and neutral B 90% more strongly than measured, and neutral Au 53% more weakly, though measurements average over sites. A weaker check of sites, mostly against images of nitride alloys, passed with 9 of 10: in eight cases in GaN, AlN and diamond (four from one experiment) r²SCAN puts the solute on the observed side of the core, as its size alone would, and in GaN it picks the dislocation that gathers more Al, but not the one that gathers more Mg. Binding energies in other hosts, and the charge levels, are unchecked. In 15 repeats, a cell with 1.8 times the atoms changed r²SCAN's binding by 0.025 eV (3%) on average, and by up to 0.08 eV (20%) for a charged dopant in GaAs. In 5, a longer line changed it by 0.016 eV (1%) on average. In 29 random cases, two searches from different seeds, one twice as wide and neither with exchanges of atoms, gave main values within 0.05 eV in 25. For a vacancy and an interstitial in SiC they differed by 0.6 and 0.7 eV (19 and 66%). In 6 cases the energy at some charge differed by over 0.1 eV, so the other charges and the levels are less sure. On 67 bindings in 14 semiconductors, r²SCAN in VASP differed by 0.024 eV (2%) on average, and at most by 0.18 eV (43%), for Cu in InP. That leaves out five in which VASP ended in another spin state, and those in which it gave no value. In 58 tests of r²SCAN, PBEsol and RPBE on small cells, these settings gave forces within 0.5% of those at 600 eV with the default cores.", "doubts": ["A charged defect's binding here includes the electrostatic potential of a charged line, which depends on the distance to the other core, and in a real crystal on its screening."], "charge": {"at_the_core": 1, "in_the_perfect_crystal": 0}, "binding_energy_eV": {"r²SCAN": 3.41, "HSE06": 3.52, "dielectric-dependent r²SCAN hybrid": 3.58}, "by_charge": {"+2": {"r²SCAN at the core": "2 As + 1 Al at 2.37–2.60 Å, 0.0 μB", "r²SCAN in the perfect crystal": "4 Al at 2.65–3.07 Å, 2.0 μB, and metastable, as freeing carriers to a band gains 0.12 eV"}, "+1": {"r²SCAN at the core": "2 As + 2 Al at 2.38–2.74 Å, 1.0 μB", "r²SCAN in the perfect crystal": "4 Al at 2.66 Å, 3.0 μB", "binding_eV": {"r²SCAN": 3.78, "HSE06": 3.8}}, "0": {"r²SCAN at the core": "2 As + 2 Al at 2.38–2.60 Å, 0.0 μB", "r²SCAN in the perfect crystal": "4 Al at 2.57–2.58 Å, 2.0 μB", "binding_eV": {"r²SCAN": 3.08, "HSE06": 3.15}}, "−1": {"r²SCAN at the core": "not calculated", "r²SCAN in the perfect crystal": "4 Al at 2.49–2.52 Å, 1.0 μB"}, "−2": {"r²SCAN at the core": "changes the other dislocation's bonds, probably by passing carriers to it", "r²SCAN in the perfect crystal": "4 Al at 2.44–2.45 Å, 0.0 μB"}}, "charge_levels": {"about": "Transitions between the charges that count, in eV above the perfect crystal's valence edge, so with no shallow, hydrogen-like ones. HSE06 has only the charges that r²SCAN makes stable, or nearly so, in or near its gap, at the core or in the crystal. The core's are given only within the window in which the clean core stays neutral, as judged by the clean array's bands and by opening or forming a bond to trap two carriers, with like trials of one. Here it's narrowed by a deeper trap, which separate runs found by relaxing a guest's charged form without the guest.", "r²SCAN": {"crystal's_gap": 1.81, "in_the_perfect_crystal": {"+1/0": 0.53, "0/−1": 0.97, "−1/−2": 1.45}, "window": [0.59, 1.35], "at_the_core": {"+2/+1": 0.67, "+1/0": 1.23}, "binding_eV_with_the_Fermi_level_at_the_window's_ends": [3.81, 2.7]}, "HSE06": {"crystal's_gap": 2.09, "in_the_perfect_crystal": {"+2/+1": 0.05, "+1/0": 0.76, "0/−1": 1.15, "−1/−2": 1.6}, "window": [0.83, 1.65], "at_the_core": {"+2/+1": 0.92, "+1/0": 1.41}, "binding_eV_with_the_Fermi_level_at_the_window's_ends": [3.82, 2.6]}}, "structures_in_r²SCAN": {"about": "Of the main states. Atoms are given in Å from the guest, with z along the line, and at the core y normal to {111}. The crystal's nearest neighbours are 2.46 Å apart. A Löwdin charge depends on its basis, and suits only a comparison of the two places.", "clean_core": {"period_ang": 4.02, "in_8.03_ang_of_line": {"rings_of_3_4_5_or_7_atoms": {"5": 2, "7": 6}, "atoms_without_their_four_usual_neighbours": {"As bonded to 2 Al and 1 As": 2, "As bonded to 3 Al and 1 As": 2}}, "shortest_and_longest_bonds_ang": {"Al–As": [2.38, 2.6], "As–As": [2.46, 2.46]}, "least_and_greatest_bond_angle_deg": [81, 135]}, "at_the_core": {"ang_from_the_core's_middle": 0.8, "side": "level with its middle", "clean_site's_Voronoi_volume_percent_over_the_crystal's": 8.5, "clean_site's_neighbours": {"Al": 2, "As": 1}, "electron's_potential_energy_at_the_clean_site_over_the_far_atoms'_eV": 0.28, "nearest_atoms": "2 As + 2 Al at 2.38–2.74 Å", "ang_off_its_site": 1.58, "host_atoms_that_moved_over_0.3_bonds": 0, "Lowdin_charge_e": 0.13, "moment_added_to_the_cell_muB": 1.0, "guest's_Hirshfeld_moment_muB": 0.26, "charge_correction_eV": 0.08, "atoms": ["Al 0.00 0.00 0.00", "As -2.36 0.11 0.25", "As 0.12 0.00 -2.53", "Al 2.15 1.07 0.81", "Al 0.58 -2.23 1.48", "Al 0.57 -2.40 -2.46", "Al -2.72 -2.29 -0.03", "As 3.39 0.29 -1.17", "As 1.73 -3.14 -0.47", "Al -3.16 1.19 -1.72", "As 1.58 3.53 0.56", "Al -2.95 1.20 2.30", "As -1.63 -3.13 1.92", "Al 2.15 1.12 -3.25", "As -1.65 -3.21 -2.04", "As -2.12 0.07 -3.60", "As 3.37 0.29 2.85"]}, "in_the_perfect_crystal": {"nearest_atoms": "4 Al at 2.57–2.58 Å", "ang_off_its_site": 0.01, "host_atoms_that_moved_over_0.3_bonds": 0, "Lowdin_charge_e": -0.16, "moment_added_to_the_cell_muB": 2.0, "guest's_Hirshfeld_moment_muB": 0.57, "relaxation_volume_from_the_cell's_pressure_ang3": 9.7, "atoms": ["Al 0.00 0.00 0.00", "Al 2.46 0.74 0.00", "Al -1.29 0.91 -2.03", "Al -1.29 0.91 2.03", "Al 0.11 -2.57 0.00", "As 2.31 3.23 0.00", "As -0.02 0.01 -3.98", "As -0.02 0.01 3.98", "As -2.28 -3.26 0.00", "As -1.19 3.35 -2.02", "As -1.19 3.35 2.02", "As 3.54 -0.03 -2.05", "As 1.20 -3.33 -2.05", "As 3.54 -0.03 2.05", "As 1.20 -3.33 2.05", "As -3.56 0.00 -2.02", "As -3.56 0.00 2.03"]}}, "run_times": ["r²SCAN relaxation of the host alone in the dipole's cell, with a search for lower electronic states, in our DFT code (576 atoms): 31 s on one H100.", "a search of a defect's sites and shapes, with the learned potential PET-MAD, 2 runs (576 atoms): 306 to 383 s each on 16 vCPUs (AMD EPYC, AMD EPYC 9755).", "r²SCAN relaxation of the defect in the dipole's cell, with a search for lower electronic states, in our DFT code, 25 runs (576 atoms): 38 to 167 s each on one H100.", "relaxations with a learned potential, and not DFT, 9 runs (576 atoms): 4 to 13 s each on one shared H100.", "r²SCAN relaxation of the host after the guest has left, in the dipole's cell, with a search for lower electronic states, in our DFT code, 7 runs (576 atoms): 30 to 52 s each on one H100.", "HSE06 single point of the defect in the dipole's cell, with a search for lower electronic states, in our DFT code, 3 runs (576 atoms): 49 to 51 s each on one H100.", "HSE06 single point of the host alone in the dipole's cell, with a search for lower electronic states, in our DFT code (576 atoms): 49 s on one H100.", "r²SCAN relaxation of carriers that the clean core traps, in the dipole's cell, with a search for lower electronic states, in our DFT code, 8 runs (576 atoms): 31 to 216 s each on one H100.", "HSE06 single point of carriers that the clean core traps, in the dipole's cell, with a search for lower electronic states, in our DFT code, 2 runs (576 atoms): 49 to 68 s each on one H100.", "dielectric-dependent r²SCAN hybrid single point of the defect in the dipole's cell, with a search for lower electronic states, in our DFT code (576 atoms): 73 s on one H100.", "dielectric-dependent r²SCAN hybrid single point of the host alone in the dipole's cell, with a search for lower electronic states, in our DFT code (576 atoms): 70 s on one H100.", "r²SCAN relaxation of the host alone in the perfect supercell, with a search for lower electronic states, in our DFT code (576 atoms): 24 s on one H100.", "r²SCAN relaxation of the defect in the perfect supercell, with a search for lower electronic states, in our DFT code, 17 runs (576 atoms): 29 to 312 s each on one H100.", "HSE06 single point of the defect in the perfect supercell, with a search for lower electronic states, in our DFT code, 5 runs (576 atoms): 49 to 63 s each on one H100.", "HSE06 single point of the host alone in the perfect supercell, with a search for lower electronic states, in our DFT code (576 atoms): 50 s on one H100.", "dielectric-dependent r²SCAN hybrid single point of the defect in the perfect supercell, with a search for lower electronic states, in our DFT code (576 atoms): 76 s on one H100.", "dielectric-dependent r²SCAN hybrid single point of the host alone in the perfect supercell, with a search for lower electronic states, in our DFT code (576 atoms): 72 s on one H100."]}